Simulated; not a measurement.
{"material": "amorphous SiO₂/largely crystalline HfO₂ with an oxide layer of 50% In and 50% U", "family": "dipole layers between amorphous silica and largely crystalline hafnia", "design": {"dopant": "U", "codopant": "In", "share": 50}, "added_cations_1e14_per_cm2": {"In": 3.63, "U": 3.63}, "method": "Learned potentials made this structure. NEP89 quenched the two films, and PET-MAD relaxed them, and then, with every mass set to 25 u, melted the middle of the stack at 5000 K, held it at 3200 K for 4.5 ps, cooled it to 1400 K in 9 ps and then to 100 K, and relaxed it. r²SCAN at 500 eV (PAW, Γ point, dipole correction) then relaxed it for up to 12 steps, towards 0.12 eV/Å. Atoms tagged 0 stayed where the potentials put them, and those tagged 2 moved as one body. The undoped stacks' and crystalline oxides' values were calculated beforehand in the DFT code, with the same PAW files. A threshold shift is the vacuum step of a blank, which is the same stack with a layer of HfO₂, less this stack's.", "check_against_measurements": "This method missed its check: for six elements, differences between mean shifts were 0.32 V off, where 0.25 was allowed and predicting no change gives 0.44. That supports a large change's direction, and not its size. The other quantities are unchecked. No measured shift was compared for In. No measured shift was compared for U.", "limits": "There is no silicon channel, gate metal or fixed charge, and the layer was put at the interface by hand. The potentials have no explicit long-range electrostatics. PET-MAD's energies favour large dipoles more than r²SCAN's do, so it probably exaggerates differences between layers. The slab's free faces can set its gap. The melt's height is fixed by an assumed volume for each oxide, which the added thickness mostly repeats.", "note": "This is one small glass. Its step scatters from glass to glass by 0.6 to 1.2 V, depending on the layer, so only the mean of many is a prediction. A state's shares are as the DFT code divides it among the atoms, and another division would give other shares.", "zero_of_the_shifts": "The blank only adds HfO₂ to HfO₂, which should shift nothing, yet its vacuum step lies 0.26 ± 0.05 V from that of the stack with no layer, for an unknown cause. So the zero of these shifts is unsure by about that much, and those from the blank were mostly more negative than the measured ones. This layer's mean shift is negative from the blank and positive from the stack with no layer, so the calculation doesn't show which way it moves a threshold.", "threshold_shift_of_all_cells_V": {"mean": -0.14, "standard_error": 0.062, "cells": 125, "mean_from_the_stack_with_no_layer": 0.115}, "r2SCAN": {"vacuum_step_hafnia_less_silica_eV": -0.541, "slab_gap_eV": 1.708, "highest_filled_state_shares": {"Si": 0.0, "O": 0.96, "Hf": 0.04, "U": 0.0, "In": 0.0}, "lowest_empty_state_shares": {"Si": 0.0, "O": 0.1, "Hf": 0.0, "U": 0.9, "In": 0.0}, "threshold_shift_V": -1.541, "largest_force_left_eV_per_angstrom": 0.391, "dopants": {"In": {"effective_coordination_number": 4.61, "oxygen_bond_angstrom": 2.142, "share_of_its_oxygens_on_Si": 0.22, "share_of_its_oxygens_on_Hf": 0.61}, "U": {"effective_coordination_number": 3.5, "oxygen_bond_angstrom": 1.935, "share_of_its_oxygens_on_Si": 0.2, "share_of_its_oxygens_on_Hf": 0.33}}, "Si_O_Si_bridges": 44, "oxygens_on_one_Si": 8, "O_O_bonds": 0}, "structure_from_the_learned_potentials": {"cell_angstrom": [10.5, 10.5, 30.0], "elements": "Si Si Si O O Si O Si O O O O O Si O Si O Si O O O Si O O Si O O O O O Si Si Si O Si Si O Si O O O O Si O Si O O O O O Si Si O O O Si Si O O O Si O O Si O O O O O O O O Hf O O O Hf O O O O O O O O O O O Hf Hf O O O O Hf O Hf Hf Hf Hf Hf O O O O Hf O Hf O Hf Hf O O O O Hf O O Hf O Hf Hf Hf O O Hf Hf O Hf Hf O O O O Hf O O O O O O O O O O O O O O O O O O U O U O O U In O O In O In O O U O In", "tags": "10000010011110101010001000001111110011000001101000111111111011110110100012221221221222211111122111212121121212221121112221122111221221211122122111111111111111111111111111", "positions_angstrom": [[2.106, 5.146, 11.984], [4.351, 6.326, 9.006], [2.448, 8.462, 8.158], [2.838, 4.144, 6.317], [7.627, 9.33, 5.46], [5.653, 1.527, 7.907], [4.836, 0.979, 9.211], [7.677, 0.293, 6.154], [6.146, 0.677, 6.588], [3.134, 5.742, 15.091], [5.359, 2.903, 18.699], [4.491, 6.071, 10.669], [3.588, 4.656, 12.634], [7.079, 5.138, 6.26], [8.836, 8.838, 16.657], [1.261, 4.443, 6.567], [0.258, 3.087, 10.267], [0.442, 7.311, 6.508], [6.247, 4.337, 12.106], [1.574, 8.473, 6.774], [0.241, 3.421, 5.766], [9.214, 2.897, 6.082], [8.872, 3.317, 12.05], [8.537, 1.519, 5.423], [8.112, 7.9, 6.09], [5.745, 7.101, 8.848], [7.882, 7.853, 7.711], [10.353, 6.924, 7.959], [2.421, 2.183, 8.943], [7.287, 7.778, 11.756], [10.409, 7.75, 9.403], [9.258, 10.156, 10.45], [8.504, 6.743, 11.508], [10.021, 7.172, 10.958], [7.291, 6.694, 8.7], [4.309, 4.074, 6.996], [5.378, 6.623, 13.13], [5.967, 8.098, 12.618], [3.362, 9.729, 8.505], [4.557, 2.524, 7.308], [8.149, 4.062, 5.698], [8.451, 0.153, 7.572], [8.473, 1.536, 8.44], [9.35, 8.975, 9.359], [3.228, 0.743, 9.304], [7.405, 5.312, 7.852], [1.437, 8.272, 9.44], [3.285, 7.091, 8.072], [7.002, 2.208, 8.51], [9.685, 7.836, 5.655], [4.958, 5.366, 12.075], [7.409, 3.35, 12.828], [7.986, 6.161, 10.073], [2.268, 4.632, 10.41], [6.954, 1.82, 12.946], [8.459, 5.538, 14.597], [1.323, 0.337, 11.831], [9.22, 1.116, 9.786], [4.776, 4.64, 16.747], [4.376, 4.826, 8.43], [10.464, 3.098, 11.851], [4.305, 1.347, 12.312], [0.139, 9.903, 11.272], [1.555, 3.532, 9.424], [0.984, 4.418, 8.187], [1.958, 9.909, 12.997], [0.602, 1.677, 12.389], [9.368, 2.627, 7.68], [5.265, 2.906, 15.089], [7.318, 6.586, 5.525], [1.026, 5.926, 5.93], [5.529, 4.662, 6.07], [0.997, 9.756, 20.447], [3.877, 6.364, 22.754], [6.364, 1.118, 24.513], [3.877, 9.864, 22.756], [4.048, 4.596, 18.666], [6.406, 6.365, 22.556], [1.159, 6.36, 22.578], [5.229, 4.575, 20.855], [6.363, 4.616, 24.511], [3.565, 1.11, 24.574], [3.356, 1.786, 17.253], [8.804, 8.112, 24.577], [1.119, 4.611, 24.534], [6.364, 8.121, 24.506], [9.133, 2.857, 22.762], [2.349, 8.384, 20.009], [9.391, 1.192, 19.118], [3.113, 10.414, 16.491], [3.914, 9.938, 18.369], [7.776, 4.054, 14.277], [7.5, 1.606, 19.273], [6.406, 9.871, 22.552], [2.416, 6.362, 24.157], [1.224, 10.289, 16.357], [1.21, 6.548, 20.346], [9.787, 10.263, 15.906], [10.251, 1.109, 23.057], [4.074, 7.858, 18.957], [7.657, 9.862, 24.141], [9.82, 5.502, 15.455], [1.16, 9.862, 22.576], [7.774, 4.409, 20.369], [0.304, 4.698, 20.875], [2.415, 2.86, 24.157], [2.821, 7.402, 17.287], [10.248, 4.609, 23.059], [10.458, 8.05, 20.981], [7.657, 6.362, 24.144], [2.416, 9.862, 24.157], [9.133, 9.86, 22.76], [5.257, 7.871, 20.683], [9.115, 1.276, 17.177], [6.408, 2.86, 22.554], [1.202, 2.811, 20.495], [2.285, 4.689, 17.404], [2.95, 3.216, 19.711], [7.656, 2.859, 24.143], [3.564, 8.111, 24.573], [4.995, 4.614, 23.038], [6.49, 6.208, 20.4], [6.436, 2.863, 20.451], [1.161, 2.856, 22.575], [3.879, 2.863, 22.758], [7.885, 0.039, 13.383], [3.912, 1.332, 19.225], [5.353, 6.148, 18.762], [4.994, 8.115, 23.035], [4.996, 1.114, 23.037], [3.92, 9.224, 14.868], [1.12, 8.113, 24.534], [8.803, 4.609, 24.575], [10.308, 9.977, 18.918], [10.249, 8.112, 23.059], [7.987, 3.804, 17.298], [10.352, 1.172, 20.975], [6.149, 0.78, 16.574], [1.12, 1.113, 24.534], [8.806, 1.108, 24.576], [10.362, 2.961, 18.993], [9.134, 6.361, 22.765], [3.563, 4.613, 24.572], [3.267, 1.16, 14.82], [1.704, 3.469, 15.196], [8.053, 10.172, 11.462], [0.323, 6.212, 18.515], [7.976, 6.636, 19.028], [0.98, 7.616, 15.202], [4.771, 8.927, 11.946], [8.763, 6.118, 12.999], [8.426, 1.066, 14.976], [5.479, 7.995, 17.055], [4.187, 10.44, 13.399], [1.865, 6.693, 12.311], [7.158, 2.248, 16.747], [2.205, 0.908, 20.171], [7.26, 6.367, 15.4], [1.426, 6.16, 16.397], [7.493, 7.515, 17.23], [5.091, 1.319, 20.866], [2.473, 0.423, 10.696], [4.968, 6.513, 15.72], [9.656, 9.505, 13.892], [0.712, 8.156, 13.183], [0.852, 4.26, 12.556], [6.446, 9.182, 13.779], [3.486, 3.358, 15.392], [3.022, 6.045, 19.702], [9.28, 4.877, 19.017]]}, "structure_after_r2SCAN": {"cell_angstrom": [10.5, 10.5, 30.0], "elements": "Si Si Si O O Si O Si O O O O O Si O Si O Si O O O Si O O Si O O O O O Si Si Si O Si Si O Si O O O O Si O Si O O O O O Si Si O O O Si Si O O O Si O O Si O O O O O O O O Hf O O O Hf O O O O O O O O O O O Hf Hf O O O O Hf O Hf Hf Hf Hf Hf O O O O Hf O Hf O Hf Hf O O O O Hf O O Hf O Hf Hf Hf O O Hf Hf O Hf Hf O O O O Hf O O O O O O O O O O O O O O O O O O U O U O O U In O O In O In O O U O In", "tags": "10000010011110101010001000001111110011000001101000111111111011110110100012221221221222211111122111212121121212221121112221122111221221211122122111111111111111111111111111", "positions_angstrom": [[2.147, 5.117, 11.968], [4.351, 6.326, 9.006], [2.448, 8.462, 8.158], [2.838, 4.144, 6.317], [7.627, 9.33, 5.46], [5.653, 1.527, 7.907], [4.839, 0.972, 9.208], [7.677, 0.293, 6.154], [6.146, 0.677, 6.588], [2.791, 5.834, 14.862], [5.517, 3.043, 18.4], [4.511, 6.032, 10.66], [3.626, 4.596, 12.626], [7.079, 5.138, 6.26], [8.818, 8.98, 16.648], [1.261, 4.443, 6.567], [0.304, 3.04, 10.24], [0.442, 7.311, 6.508], [6.293, 4.334, 12.08], [1.574, 8.473, 6.774], [0.241, 3.421, 5.766], [9.214, 2.897, 6.082], [8.906, 3.356, 11.948], [8.537, 1.519, 5.423], [8.112, 7.9, 6.09], [5.745, 7.101, 8.848], [7.882, 7.853, 7.711], [10.353, 6.924, 7.959], [2.432, 2.164, 8.901], [7.399, 7.668, 11.845], [10.421, 7.767, 9.38], [9.204, 10.137, 10.412], [8.605, 6.668, 11.482], [10.077, 7.16, 10.907], [7.291, 6.694, 8.7], [4.309, 4.074, 6.996], [5.364, 6.584, 13.118], [6.021, 8.007, 12.563], [3.362, 9.729, 8.505], [4.557, 2.524, 7.308], [8.149, 4.062, 5.698], [8.451, 0.153, 7.572], [8.473, 1.536, 8.44], [9.347, 8.968, 9.315], [3.231, 0.738, 9.296], [7.405, 5.312, 7.852], [1.443, 8.294, 9.431], [3.285, 7.091, 8.072], [7.002, 2.208, 8.51], [9.685, 7.836, 5.655], [4.984, 5.326, 12.057], [7.474, 3.35, 12.774], [8.018, 6.158, 10.049], [2.316, 4.587, 10.398], [7.044, 1.819, 12.874], [8.604, 5.514, 14.525], [1.268, 0.325, 11.791], [9.19, 1.118, 9.793], [4.723, 4.924, 16.389], [4.376, 4.826, 8.43], [10.49, 3.091, 11.818], [4.453, 1.202, 12.179], [0.096, 9.912, 11.208], [1.584, 3.515, 9.403], [0.984, 4.418, 8.187], [1.899, 9.87, 12.933], [0.575, 1.663, 12.383], [9.368, 2.627, 7.68], [5.442, 2.895, 15.191], [7.318, 6.586, 5.525], [1.026, 5.926, 5.93], [5.529, 4.662, 6.07], [1.211, 9.866, 20.219], [4.076, 6.472, 22.513], [6.563, 1.225, 24.272], [4.076, 9.971, 22.515], [4.186, 4.725, 18.382], [6.605, 6.472, 22.315], [1.358, 6.468, 22.336], [5.394, 4.686, 20.598], [6.562, 4.723, 24.27], [3.764, 1.218, 24.333], [3.465, 1.73, 17.014], [9.003, 8.219, 24.336], [1.318, 4.718, 24.292], [6.563, 8.228, 24.265], [9.332, 2.965, 22.521], [2.534, 8.446, 19.873], [9.584, 1.272, 18.899], [3.258, 10.209, 16.343], [4.005, 10.003, 18.264], [7.884, 4.046, 14.208], [7.688, 1.738, 19.016], [6.605, 9.979, 22.311], [2.615, 6.469, 23.916], [1.395, 10.292, 16.129], [1.362, 6.652, 20.158], [9.9, 10.242, 15.811], [10.45, 1.216, 22.816], [4.233, 7.958, 18.783], [7.856, 9.97, 23.9], [9.963, 5.387, 15.397], [1.36, 9.97, 22.335], [7.939, 4.5, 20.151], [0.485, 4.8, 20.642], [2.614, 2.967, 23.916], [2.926, 7.654, 17.015], [10.447, 4.716, 22.818], [10.63, 8.164, 20.732], [7.856, 6.469, 23.903], [2.614, 9.969, 23.916], [9.332, 9.967, 22.519], [5.438, 7.959, 20.452], [9.392, 1.403, 16.963], [6.607, 2.968, 22.313], [1.388, 2.915, 20.262], [2.342, 4.645, 17.145], [3.12, 3.319, 19.432], [7.855, 2.966, 23.902], [3.763, 8.219, 24.332], [5.194, 4.721, 22.796], [6.664, 6.296, 20.16], [6.581, 2.983, 20.201], [1.36, 2.963, 22.334], [4.078, 2.97, 22.517], [7.873, -0.002, 13.335], [4.072, 1.435, 18.981], [5.524, 6.256, 18.498], [5.193, 8.223, 22.794], [5.195, 1.221, 22.796], [3.838, 8.911, 14.614], [1.319, 8.22, 24.293], [9.002, 4.716, 24.334], [10.569, 10.095, 18.655], [10.448, 8.219, 22.818], [8.117, 3.853, 17.09], [10.546, 1.273, 20.735], [6.322, 0.751, 16.665], [1.319, 1.22, 24.293], [9.005, 1.215, 24.334], [10.518, 3.057, 18.782], [9.333, 6.468, 22.524], [3.762, 4.72, 24.331], [3.678, 0.964, 14.694], [1.893, 3.117, 14.931], [7.982, 10.093, 11.394], [0.451, 6.303, 18.295], [8.121, 6.683, 18.765], [0.78, 7.722, 15.191], [4.859, 8.771, 11.741], [8.996, 6.042, 12.932], [8.393, 0.99, 14.941], [5.496, 8.203, 16.846], [4.149, 10.233, 13.157], [1.913, 6.676, 12.232], [7.315, 2.24, 16.628], [2.414, 1.032, 20.007], [7.493, 6.472, 15.197], [1.395, 6.2, 16.279], [7.462, 7.559, 16.996], [5.28, 1.435, 20.604], [2.468, 0.433, 10.696], [4.584, 6.871, 15.549], [9.634, 9.498, 13.788], [0.69, 8.084, 13.138], [0.887, 4.242, 12.522], [6.369, 9.167, 13.692], [3.619, 3.264, 15.298], [3.15, 6.145, 19.396], [9.396, 4.923, 18.74]]}, "run_times": ["melt and quench of 2 cells with the learned potential PET-MAD, 64 runs (170 atoms): 2,720 to 5,560 s each on 4 vCPUs (AMD EPYC, Intel Xeon).", "r²SCAN relaxation, 128 runs (170 atoms): 458 to 3,159 s each on 16 vCPUs (AMD EPYC, Intel Xeon).", "HSE06 single point, 4 runs (170 atoms): 828 to 1,350 s each on 16 vCPUs (AMD EPYC, Intel Xeon)."]}